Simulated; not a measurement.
{"formula": "RbF·H2O", "space_group": "Pnma", "property": "refractive index and optical absorption", "method": {"name": "r²SCAN by independent particles, moved to HSE06's gap, without excitons, local fields, phonons or spin–orbit coupling", "program": "dft", "known_error": "In our tests on 54 crystals with direct gaps over 1.2 eV, it missed the refractive index measured below the gap by 3% on average, while Abbe numbers were about a quarter too high, and absorption near the edge was often only half the measured."}, "notes": ["The onsets share the error of HSE06's gap. In our tests on 19 crystals other than halides to which it gave over 6 eV, HSE06 missed the measured gap, mostly an edge of absorption, by 0.65 eV on average, and was usually too narrow.", "The remaining notes are on the crystal's structure and ground state.", "The gap in r²SCAN is typically 20 to 30% too narrow, by our tests."], "values": {"refractive_index_at_long_wavelengths": 1.42, "electronic_permittivity": 2.02, "refractive_index_at_589_nm": 1.43, "refractive_index_at_589_nm_by_polarisation": {"along a": 1.42, "along b": 1.44, "along c": 1.42}, "birefringence_at_long_wavelengths": 0.027, "birefringence_at_589_nm": 0.027, "abbe_number": 92, "onset_of_direct_absorption_at_1_per_μm_eV": 7.79, "onset_above_band_gap_eV": 0.29, "onset_of_direct_absorption_at_10_per_μm_eV": 8.72, "direct_absorption_at_589_nm_per_μm": 0, "efficiency_of_an_ideal_solar_cell_0.5_μm_thick_by_direct_absorption_percent": 0.0}, "structure": {"cell": {"a": 7.994, "b": 4.172, "c": 8.284}, "sites": [["Rb", "4c", 0.2406, 0.25, 0.0472], ["O", "4c", 0.4942, 0.25, 0.7977], ["H", "8d", 0.0325, 0.0621, 0.7647], ["F", "4c", 0.398, 0.25, 0.3595]], "relaxed_in": "r²SCAN", "starting_structure": "a calculated one from the Materials Project"}, "ground_state": {"method": "r²SCAN", "program": "dft", "energy_above_hull_meV_per_atom": 0, "magnetic_order": "none"}, "notes_on_the_results": {"notes": ["Every transition is moved up by 1.19 eV, which makes the least direct gap 7.50 eV, as in HSE06. That is also its band gap.", "The transition across r²SCAN's least direct gap, at Γ, is weak: its Kane energy 2|p|²/m is 0.54 eV, as a mean over polarisations (1.6 along a, 0.00 along b and 0.00 along c). The first transition at that point whose mean Kane energy is 1 eV or more lies 0.69 eV higher.", "Some polarisation reaches 1 per μm at 7.55 eV, and at 8.18 eV all of them do, a spread of 0.63 eV. By axis, it is first reached at 7.55 eV along a, 8.18 eV along b and 8.11 eV along c.", "Up to 15 eV, the mean ε₂, smoothed, has peaks of 1.4 at 11.3 eV, 1.3 at 12.2 eV and 1.1 at 13.7 eV."]}, "run_times": {"this_property": ["HSE06 single point with band energies (20 atoms, 45 k-points, bands at 8 k-points): 20 s on 16 vCPUs (AMD EPYC).", "r²SCAN single point with independent-particle optics, 2 runs (20 atoms, 72 k-points): 8 s (1 k-point for the optics, 42 empty bands) and 1.9 min (64 empty bands) on 4 vCPUs (AMD EPYC).", "Together these used 13 vCPU-minutes."]}}